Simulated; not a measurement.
{"formula": "CsSr2PaO5", "space_group": "Immm", "property": "Bader charges", "method": {"name": "r²SCAN, with Bader's analysis of the density", "program": "our DFT code", "known_error": "In our tests on over 100 crystals, our DFT code's and VASP's mean charges of an element differed by 0.01 e in the median, and by about 0.3 e at most, in perchlorates, where our DFT code's match a calculation with all the electrons."}, "notes": ["A Bader charge is not an oxidation state: in a salt it's usually smaller, and in an alloy it also counts how the atoms share the space.", "Our own script averages the atoms' charges, and gives any maximum of the density on a bond between two like atoms of a non-metal or metalloid to those atoms.", "The values leave out spin–orbit coupling.", "The remaining notes are on the crystal's structure and ground state.", "Few compounds of Pa have been made, so a missing competing phase is likelier than usual.", "Where empty 5f levels set the gap, that in r²SCAN can be far narrower than a hybrid functional's, and we haven't tested it against measurement.", "With spin–orbit coupling a gap in r²SCAN is usually too narrow, so it needn't be nearer the real one than the gap without."], "structure": {"cell": {"a": 4.431, "b": 6.491, "c": 11.777}, "sites": [["Cs", "2a", 0, 0, 0], ["Sr", "4j", 0.5, 0, 0.2748], ["Pa", "2c", 0.5, 0.5, 0], ["O", "2d", 0.5, 0, 0.5], ["O", "8l", 0, 0.2177, 0.3606]], "relaxed_in": "r²SCAN", "starting_structure": "a calculated one from the Alexandria database"}, "values": {"mean_charges_e": {"Cs": 0.81, "Sr": 1.6, "Pa": 2.86, "O": -1.37}, "mean_basin_volumes_Å3": {"Cs": 33.8, "Sr": 18.1, "Pa": 15.4, "O": 16.8}}, "ground_state": {"method": "r²SCAN", "program": "our DFT code", "energy_above_hull_meV_per_atom": 10, "magnetic_order": "none"}, "run_times": {"this_property": ["Our DFT code, r²SCAN single point with Bader charges (9 atoms, 240 k-points): 35 s on 4 vCPUs (Intel Xeon)."]}}